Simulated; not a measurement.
{"formula": "BaSr2Ir", "space_group": "Cmcm", "property": "Mössbauer parameters", "of": {"nucleus": "193Ir"}, "method": {"name": "r²SCAN+rVV10", "program": "our DFT code", "known_error": "In our tests its isomer shifts missed 7 measured ones by 0.12 mm/s on average, of a range of 2.5, but none was in an alloy."}, "notes": ["The parameters are for atoms at rest. They are calculated with harder PAW data than usual. Velocities are for the γ ray of 73 keV. The splitting has the sign of eQVzz, for the ground level's tabulated quadrupole moment Q of +751 mb (Stone, IAEA, INDC(NDS)-0833, 2021).", "The isomer shift is against Ir metal, from the density at the nucleus by a straight line that is fitted to the measured shifts of 7 sites. So few sites make the known error itself unsure, and five of them are complex ions, which we calculated in salts of our own choice. We have compared this nucleus's splitting with measurement in only one oxide, where they agreed.", "Spin–orbit coupling is left out, which can move the gradients at and beside Ir. In our tests it moved some heavy elements' by next to nothing, and Bi's in Bi₂Se₃ by over half.", "In our repeats, our DFT code's and VASP's largest splittings of this nucleus differed by over a quarter in 8 of 34 crystals."], "values": {"sites": {"Ir": {"isomer_shift_mm_per_s": 2.24}}}, "structure": {"cell": {"a": 4.282, "b": 14.206, "c": 9.952}, "sites": [["Ba", "4c", 0, 0.09, 0.25], ["Sr", "8f", 0, 0.3429, 0.0737], ["Ir", "4c", 0, 0.7398, 0.25]], "relaxed_in": "r²SCAN+rVV10", "starting_structure": "a calculated one from the Alexandria database"}, "ground_state": {"method": "r²SCAN+rVV10", "program": "our DFT code", "energy_above_hull_meV_per_atom": 42, "magnetic_order": "none"}, "notes_on_the_results": {"notes": ["By Löwdin's projections, Ir's d orbitals hold 8.33 electrons, and dxy + dx²−y² − (dxz + dyz)/2 − dz² is +0.02, with z along the axis of Vzz. These counts move charge from anions to cations, so they compare only between sites with like neighbours, and to about 0.03 electron. A positive imbalance makes Vzz more positive, but uneven p orbitals, which aren't counted, often outweigh it."]}, "run_times": {"this_property": ["Our DFT code, r²SCAN+rVV10 single point with electric field gradients, 2 runs (8 atoms, 800 eV cutoff): 49 s (600 k-points) and 96 s (1,500 k-points) on 16 vCPUs (AMD EPYC).", "Our DFT code, r²SCAN+rVV10 single point (8 atoms, 288 k-points): 13 s on 16 vCPUs (AMD EPYC).", "Together these used 42 vCPU-minutes."]}}